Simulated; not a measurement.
{"formula": "Sr2Ca2BiSbO", "space_group": "I4mm", "property": "refractive index and optical absorption", "method": {"name": "r²SCAN+rVV10 by independent particles, moved to HSE06's gap, without excitons, local fields, phonons or spin–orbit coupling", "program": "dft", "known_error": "In our tests on 54 crystals with direct gaps over 1.2 eV, it missed the refractive index measured below the gap by 3% on average, while Abbe numbers were about a quarter too high, and absorption near the edge was often only half the measured."}, "notes": ["If p, d or f levels of Bi and Sb form a band edge, spin–orbit coupling mixes them, which can shrink the spread between polarisations.", "The onsets share the error of HSE06's gap. In our tests on 56 compounds of Tl, Pb or Bi, HSE06 without spin–orbit coupling missed the measured gap by 0.5 eV on average, and was usually too wide.", "Coordinates of k are in the reciprocal axes of the conventional cell.", "The remaining notes are on the crystal's structure and ground state.", "Without spin–orbit coupling, the gap in r²SCAN+rVV10 of a compound of Pb, Bi or Po can be far wider than the real one, as it is in PbTe and Bi₂Te₃.", "With spin–orbit coupling a gap in r²SCAN+rVV10 is usually too narrow, so it needn't be nearer the real one than the gap without."], "caution": "Some of these results are doubtful; see the notes after them.", "structure": {"cell": {"a": 4.792, "c": 16.982}, "sites": [["Sr", "2a", 0, 0, 0], ["Sr", "2a", 0, 0, 0.3298], ["Ca", "4b", 0, 0.5, 0.1621], ["Bi", "2a", 0, 0, 0.798], ["Sb", "2a", 0, 0, 0.5299], ["O", "2a", 0, 0, 0.1606]], "relaxed_in": "r²SCAN+rVV10", "starting_structure": "a calculated one from the Open Quantum Materials Database"}, "values": {"refractive_index_at_long_wavelengths": 2.79, "electronic_permittivity": 7.81, "refractive_index_at_589_nm": 3.25, "refractive_index_at_589_nm_by_polarisation": {"across c": 3.29, "along c": 3.19}, "birefringence_at_long_wavelengths": 0.1, "birefringence_at_589_nm": 0.103, "abbe_number": null, "onset_of_direct_absorption_at_1_per_μm_eV": 1.48, "onset_above_band_gap_eV": 0.13, "onset_of_direct_absorption_at_10_per_μm_eV": 2.39, "direct_absorption_at_589_nm_per_μm": 5.6, "efficiency_of_an_ideal_solar_cell_0.5_μm_thick_by_direct_absorption_percent": 28.3}, "ground_state": {"method": "r²SCAN+rVV10", "program": "dft", "energy_above_hull_meV_per_atom": 1, "magnetic_order": "none"}, "notes_on_the_results": {"notes": ["Every transition is moved up by 0.26 eV, which makes the least direct gap 1.47 eV, as in HSE06. The band gap in HSE06 is 1.36 eV, and without phonons nothing is absorbed between the two.", "The transition across r²SCAN+rVV10's least direct gap, at the zone-boundary point k = (0, 0, 1), is allowed: its Kane energy 2|p|²/m is 4.43 eV, as a mean over polarisations (6.6 across c and 0.00 along c). That is summed over the 2 transitions within about 0.03 eV of the lowest.", "Some polarisation reaches 1 per μm at 1.48 eV, and at 2.28 eV all of them do, a spread of 0.80 eV. By axis, it is first reached at 1.48 eV across c and 2.28 eV along c.", "Up to 8 eV, the mean ε₂, smoothed, has peaks of 14 at 3.4 eV and 9.0 at 4.9 eV.", "Light of 589 nm lies above the direct gap, so the index there is the real part of a complex one, which we haven't tested and which can change fast with the wavelength. The mean index rises by 0.3610 from 656 to 486 nm, for an Abbe number of 6.3, which doesn't count, since the crystal absorbs at or near those wavelengths.", "Sunlight (AM1.5G) offers 34.4 mA/cm² above the band gap of 1.36 eV, of which a film 500 nm thick on a mirror, with no reflection at its front, absorbs 29.1 by direct transitions. With only the radiative loss of a perfect absorber with that gap, a film's efficiency would be 28.3%.", "Spin–orbit coupling, which is left out, narrows the least direct gap by 0.47 eV, and may move the onsets by as much. The absorption at 589 nm could then be much stronger. A solar cell's efficiency could be far from this one."]}, "run_times": {"this_property": ["HSE06 single point (7 atoms, 72 k-points): 15 s on 16 vCPUs (Intel Xeon).", "r²SCAN+rVV10 single point with independent-particle optics, 2 runs (7 atoms, 100 k-points): 24 s (1 k-point for the optics, 32 empty bands) and 2.1 min (56 empty bands) on 4 vCPUs (AMD EPYC).", "Together these used 14 vCPU-minutes."]}}